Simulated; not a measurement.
{"formula": "Lu(OH)2Cl", "space_group": "Pnma", "property": "orbital make-up of the electronic states", "method": {"name": "r²SCAN+rVV10, with Löwdin's projections of the states", "program": "our DFT code", "known_error": "In our tests on 61 crystals, our DFT code and VASP agreed within 0.05 eV on a centre and 1 point on a share nine times in ten, but another choice of orbitals often changes a share by 10 to 60% of itself, and typically moves a centre by 0.1 eV, or by 0.3 for an early metal's d and 0.7 for a metal's p."}, "notes": ["Our DFT code projects the states on free atoms' orbitals, made orthogonal by Löwdin's method, and our own script averages over energy, so counts and shares are approximate.", "A shell's centre is the mean energy of the middle 80% of its filled states, over all its element's atoms, and its marks are the means around their 10% and 90% points. Its count includes its share of the bonds, so a formally empty shell has one too.", "What a shell has below the lowest energy that is counted, as in the 2s bands of N, O and F, is left out, so its count can be short.", "Energies are from the valence-band top, and states are counted down to −12 eV. A shell may have gaps between its marks, so its centre is a mean and needn't be a level. Weight in a distant band can pull a mark far out, and the centre too.", "The shares of the highest filled and the lowest empty state are means over any states that are degenerate with them. Those within 0.3 eV can differ, since a flatter band nearby can outweigh that state.", "The rest of the states lies in shells that aren't named, such as most elements' outer s, or in no orbital, as between the atoms. Most metals' empty p shells aren't projected on, so their neighbours' counts and shares take in part of that weight.", "The d shell of Lu is wide enough to take in part of the neighbours' states, so its weight in the filled states can be too high.", "r²SCAN puts Lu's filled 4f levels too high, so their centre is too shallow.", "These states are calculated without spin–orbit coupling, which would split Lu 4f.", "The remaining notes are on the crystal's structure and ground state.", "The gap in r²SCAN+rVV10 is typically 20 to 30% too narrow, by our tests."], "structure": {"cell": {"a": 12.556, "b": 3.493, "c": 6.138}, "sites": [["Lu", "4c", 0.0537, 0.25, 0.2498], ["O", "4c", 0.0468, 0.25, 0.6306], ["O", "4c", 0.4197, 0.25, 0.5002], ["H", "4c", 0.1181, 0.25, 0.6919], ["H", "4c", 0.3465, 0.25, 0.4508], ["Cl", "4c", 0.2875, 0.25, 0.8877]], "relaxed_in": "r²SCAN+rVV10", "starting_structure": "a measured one from the Crystallography Open Database"}, "values": {"filled_shells": {"Lu 5d": {"electrons_per_atom": 1.2, "centre_eV": -3.03, "lower_mark_eV": -6.0, "upper_mark_eV": -1.1}, "Lu 4f": {"electrons_per_atom": 14.0, "centre_eV": -2.06, "lower_mark_eV": -2.5, "upper_mark_eV": -1.6}, "O 2p": {"electrons_per_atom": 5.0, "centre_eV": -3.06, "lower_mark_eV": -6.0, "upper_mark_eV": -0.9}, "H 1s": {"electrons_per_atom": 0.3, "centre_eV": -5.71, "lower_mark_eV": -6.4, "upper_mark_eV": -3.5}, "Cl 3p": {"electrons_per_atom": 5.5, "centre_eV": -1.5, "lower_mark_eV": -3.1, "upper_mark_eV": -0.5}}, "shares_within_0.3_eV_of_the_valence_band_top_percent": {"Cl 3p": 72, "O 2p": 25, "Lu 4f": 2, "Lu 5d": 1, "the rest": 1}, "shares_within_0.3_eV_of_the_conduction_band_bottom_percent": {"Lu 5d": 74, "H 1s": 6, "O 2p": 3, "Cl 3p": 2, "the rest": 15}, "shares_of_the_highest_filled_state_percent": {"Cl 3p": 66, "O 2p": 32, "Lu 4f": 1, "Lu 5d": 1, "the rest": 1}, "shares_of_the_lowest_empty_state_percent": {"Lu 5d": 72, "H 1s": 6, "O 2p": 3, "Cl 3p": 1, "the rest": 17}}, "ground_state": {"method": "r²SCAN+rVV10", "program": "our DFT code", "energy_above_hull_meV_per_atom": 0, "magnetic_order": "none"}, "run_times": {"this_property": ["Our DFT code, r²SCAN+rVV10 single point with density of states (24 atoms, 84 k-points, 720-point k-mesh for the density of states): 28 s on 16 vCPUs (AMD EPYC)."]}}